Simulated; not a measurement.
{"formula": "SrPd2Sb", "space_group": "Pna2_1", "property": "Mössbauer parameters", "of": {"nucleus": "121Sb"}, "method": {"name": "r²SCAN", "program": "dft", "known_error": "In our tests its isomer shifts missed 16 measured ones by 0.5 mm/s on average, and its quadrupole couplings missed 83 measured ones of various elements, three of them Sb's, by 10% in the median."}, "notes": ["The parameters are for atoms at rest. Velocities are for the γ ray of 37.13 keV. The coupling is eQVzz, for the ground level's tabulated quadrupole moment Q of −543 mb (Stone, IAEA, INDC(NDS)-0833, 2021).", "The isomer shift is against InSb, from the density at the nucleus by a straight line that is fitted to the measured shifts of 16 sites. In our tests that line put InSb itself at +0.47 mm/s, and not at zero. How well it ranks similar crystals hasn't been tested.", "Spin–orbit coupling is left out, which can move the gradients at and beside Sb. In our tests it moved some heavy elements' by next to nothing, and Bi's in Bi₂Se₃ by over half."], "values": {"sites": {"Sb": {"isomer_shift_mm_per_s": 1.82, "quadrupole_coupling_mm_per_s": -6.2, "Vzz_1e21_V_per_m2": 14.1, "asymmetry": 0.42, "Vzz_axis": "at 57° to its shortest bond (to Pd)"}}}, "structure": {"cell": {"a": 7.734, "b": 6.411, "c": 7.198}, "sites": [["Sr", "4a", -0.0013, 0.1493, 0], ["Pd", "4a", 0.1499, 0.6333, 0.1487], ["Pd", "4a", 0.1775, 0.5301, 0.763], ["Sb", "4a", 0.1405, 0.3491, 0.425]], "relaxed_in": "r²SCAN", "starting_structure": "a guess, made by putting other elements into another crystal's structure, and relaxing or resizing it with learned potentials"}, "ground_state": {"method": "r²SCAN", "program": "dft", "energy_above_hull_meV_per_atom": 0, "magnetic_order": "none"}, "notes_on_the_results": {"notes": ["By Löwdin's projections, Sb's valence shell holds 1.46 s and 3.59 p electrons, of which the p orbital along the axis of Vzz holds 1.11 electrons, and the two across it 1.24 each on average. These counts move charge from anions to cations, so they compare only between sites with like neighbours, and to about 0.03 electron. In our tests an imbalance of under 0.2 electron followed the gradient poorly. In a few test crystals an s electron was worth about −19 mm/s of shift, and a p electron +1.", "The remaining notes are on the crystal's structure and ground state.", "An estimate puts this formula's other structure higher. It rests on a stored DFT result in the DFT code's r²SCAN+rVV10, shifted by a fit to the scale of the DFT code's r²SCAN. Only the shift depends on a structure that a learned potential relaxed."]}, "run_times": {"this_property": ["r²SCAN single point with electric field gradients, 2 runs (16 atoms): 24 s (504 k-points) and 31 s (240 k-points) on 16 vCPUs.", "r²SCAN single point (16 atoms, 240 k-points): 45 s on 16 vCPUs (Intel Xeon).", "Together these used 27 vCPU-minutes."]}}